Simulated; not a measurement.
{"formula": "Fr2NpBr6", "space_group": "Fm-3m", "property": "relaxed structure and formation energy", "method": {"name": "r²SCAN+U (U = 1 eV on Np)", "program": "dft", "known_error": "On 18 oxides and halides of Np and Pu in our tests, each left out of the fit of its elements' energies, it missed measured formation enthalpies by 0.04 eV per atom on average, but, partly against estimated enthalpies, it put some halides 0.05 to 0.27 too low."}, "notes": ["DFT took every step of the relaxation. No distortion of lower symmetry was looked for, except any that an order of spins or orbitals brings, so the crystal may be unstable against one.", "The values with spin–orbit coupling rest on a further run, with no atom moved and the spins started along c. All the others leave it out.", "The hull is built from a list of measured and predicted phases of these elements, in the same method. Most of those were relaxed by a learned potential and then loosely by DFT, which in a few left the potential's cell as it was.", "The energies of the metals with a U, and of O₂, F₂ and Cl₂, each have a shift that is fitted to measured formation enthalpies.", "In our tests on halides, partly against estimated enthalpies, the method favoured trivalent Np too much, by up to 0.25 eV per atom, which bears on the energy above the hull.", "The formation energy is relative to bcc Fr (a calculated form, as the solid has never been made), Np's fitted energy and solid Br₂.", "Nearly all the compounds of Fr from which the hull is built are copies of like elements' compounds, so a missing competing phase is likelier than usual.", "The moments on neptunium are the spins alone, without the orbital moment, which opposes the spin and is usually as large or larger. The real moments on neptunium, and their order, may be quite different, or they may vanish.", "Francium and neptunium have no stable isotopes, so this crystal is radioactive.", "Its gap is called direct or indirect in the zone of the magnetic cell, which is twice as large as the crystal's primitive cell and folds its bands.", "The formation energy isn't corrected for spin–orbit coupling.", "In our tests on NpO₂ and PuO₂, the gap in r²SCAN+U was 0.9 to 1.4 eV too narrow (against the measured gaps in McCleskey et al., J. Appl. Phys. 113, 013515, 2013).", "With spin–orbit coupling a gap in r²SCAN+U is usually too narrow, so it needn't be nearer the real one than the gap without.", "r²SCAN+U can choose the wrong magnetic order, or give one to a crystal that really has none."], "caution": "Some of these results are doubtful; see the notes after them.", "values": {"formation_energy_eV_per_atom": -1.901, "energy_above_hull_meV_per_atom": 0, "band_gap_eV": 2.25, "gap_is_direct": true, "least_direct_gap_eV": 2.25, "density_g_per_cm3": 5.35, "volume_Å3_per_atom": 40.12, "magnetic_order": "antiferromagnetic", "kind_of_order_is_decided_in_this_method": false, "net_moment_μB_per_formula_unit": 0.0, "band_gap_with_spin_orbit_eV": 2.06, "dimensions_of_bonding": 3, "is_polar": false, "nearest_neighbours_Å": {"Np–Br": 2.77, "Fr–Br": 4.0}, "neighbours": {"Fr": "12 Br at 4.00 Å [FrBr₁₂ cuboctahedron]", "Np": "6 Br at 2.77 Å [NpBr₆ octahedron]", "Br": "1 Np at 2.77 Å and 4 Fr at 4.00 Å"}, "lowest_mixture_of_other_formulas": [{"formula": "Fr3Np2Br9", "space_group": "R-3c", "share_of_atoms": 0.778, "formation_energy_eV_per_atom": -2.013, "structure_is_by_analogy": true}, {"formula": "FrBr3", "space_group": "Pnma", "share_of_atoms": 0.222, "formation_energy_eV_per_atom": -1.069, "structure_is_by_analogy": true}], "energy_above_that_mixture_meV_per_atom": -97}, "structure": {"cell": {"a": 11.304}, "sites": [["Fr", "8c", 0.25, 0.25, 0.25], ["Np", "4a", 0, 0, 0], ["Br", "24e", 0.2452, 0, 0]], "relaxed_in": "r²SCAN+U (U = 1 eV on Np)", "before_relaxation": {"source": "a guess, made by putting other elements into another crystal's structure, with its cell estimated from like compounds, by learned potentials and a fit to DFT's volumes", "space_group": "Fm-3m", "cell": {"a": 11.299}, "sites": [["Fr", "8c", 0.25, 0.25, 0.25], ["Np", "4a", 0, 0, 0], ["Br", "24e", 0.2471, 0, 0]]}}, "notes_on_the_results": {"notes": ["Another structure of this formula, one built by analogy with a form of Cs₂NpBr₆, in space group I4/mmm, is level with the crystal, and has nearly the same volume.", "The relaxed crystal is itself among the listed phases, one built by analogy with a form of Cs₂NpBr₆.", "The magnetic order is undecided, since the lowest states are too close to rank with confidence. The spins lie 8.0 Å or more apart and hardly couple, so they would be paramagnetic at all but the lowest temperatures.", "The gap depends on the order: in r²SCAN+U and on the same k-points, another state, with a net moment of 3.0 μB per formula unit, has a gap that is 0.12 eV narrower.", "Occupations of the f shells' natural orbitals, out of 1 for each spin, with U = 1 eV on Np: Np, majority 1.00 × 3, 0.16 × 3, 0.00 and minority 0.10 × 3, 0.03 × 3, 0.00. These 5f orbitals are found without spin–orbit coupling, which would mix them, so the real states are combinations of them.", "The electrons with a U may settle in several states, and this is the lowest that a search found in this cell."]}, "run_times": {"relaxation_and_ground_state": ["r²SCAN+U single point, 9 runs: from 15 s (9 atoms, 3×3×3 k-mesh, light settings) to 65 s (18 atoms, 16 k-points, spin-polarised, light settings) on 4 vCPUs (Intel Xeon), summing to 5.0 min.", "r²SCAN+U search for the lowest filling of the orbitals, 2 runs (spin-polarised, light settings): 41 s (18 atoms, 4 k-points) and 3.0 min (9 atoms, 2×2×2 k-mesh) on 4 vCPUs (Intel Xeon).", "r²SCAN+U relaxation (9 atoms, 3×3×3 k-mesh, spin-polarised, 5 steps): 94 s on 4 vCPUs (Intel Xeon).", "r²SCAN+U relaxation, 3 runs (spin-polarised, 2 steps): from 23 s (9 atoms, 5×5×5 k-mesh) to 67 s (18 atoms, 64 k-points) on 16 vCPUs (Intel Xeon), summing to 2.0 min.", "r²SCAN+U single point with band energies, 3 runs (18 atoms, spin-polarised): from 13 s (8 k-points, bands at 12 k-points) to 60 s (64 k-points, bands at 26 k-points) on 16 vCPUs, summing to 2.0 min.", "r²SCAN+U+SOC single point with band energies, 2 runs (18 atoms, 8 k-points): 2.5 min (bands at 12 k-points) and 16 min (with a search for the band edges over many further k-points) on 16 vCPUs.", "Together these used 6.6 vCPU-hours."]}}